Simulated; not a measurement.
{"material": "amorphous Si₃N₄", "defect": "F in place of N", "method": "These results are calculated by density functional theory, in the hybrid HSE06 unless a key names another functional. The film is modelled by 6 periodic cells, with no surface, which were chosen from 32 for a low energy, a wide gap and few dangling bonds. First learned NEP potentials quenched them from the melt at about 20 K/ps and a chosen density, with springs against gas molecules, and the learned PET-MAD-S 1.6 annealed those. r²SCAN then aged each by keeping whichever of over 100 local disturbances lowered it, and r²SCAN+rVV10 relaxed it to zero stress. Plain r²SCAN then relaxed its atoms once more. Each site is a random N atom of a cell. The film only relaxes about the defect, and isn't melted or annealed with it, so an impurity that was there during growth may be bonded otherwise. Our plane-wave PAW DFT code relaxed each charge at fixed volume and spin, first in r²SCAN (500 eV) from distorted starts and from the neighbouring charges' structures, and then in HSE06 (450 eV) from the best of those, at Γ. Spin–orbit coupling and zero-point motion are left out. Charged cells have Kumagai and Oba's correction, and vertical levels that of Gake et al., both in our own code, with the film's dielectric constants from perturbation theory in r²SCAN, at Γ in one to three of its cells.", "known_error": "In our tests, mostly on vacancies, H and main-group guests in oxides and nitrides, a site's thermodynamic level in HSE06 moved by 0.05 eV in VASP at the same structures (root mean square), by 0.2 in a cell four times as large, and by 0.2 with 60% more starts, which moved a mean of six sites by 0.1. Most hardly moved, and a few by 1 eV or more. Those starts moved HSE06's vertical levels by 0.4 eV, and formation energies in both HSE06 and r²SCAN by 0.2, apart from two sites in Si₃N₄. Where we compared them, HSE06's gaps of such cells lay from about 1.5 eV under measured ones (SiO₂ and AlN) to about 1 over (Nb₂O₅), so whether a level near an edge is in a real film's gap isn't settled.", "check_against_measurements": "We found no measured level of an identified defect in an amorphous nitride. In HSE06, eleven vertical levels in amorphous oxides were 0.9 eV from measured absorption, photoemission and detrapping energies (root mean square), which misses our bar of 0.6, though an absorption also has the attraction that these leave out. The error in a change was 1.2 eV, against 2.1 for predicting none. HSE06's thermodynamic levels in two silicate glasses failed against redox potentials in melts: under 80% of pairs were in order, and changes were worse than predicting none. A melt compensates each charge and these cells don't, and the errors follow the defect's charge, by about 1 eV for each unit.", "warnings": ["Some of these results are doubtful; see the notes after them."], "definitions": "A level is the Fermi level at which two relaxed charges are equal in energy, whatever barrier lies between them. A vertical level keeps the atoms of its first charge, and has no attraction between electron and hole. Each method's edges are its own highest filled and lowest empty levels of the same cell with nothing added. They can be tail states, and they and the film's own traps can lie on the miscoordinated atoms that a fast quench leaves. U is the level at which a charge gains an electron less that at which it loses one. It is given only at sites where every carrier is on or beside the defect, so its mean needn't be the difference of the mean levels. A carrier counts as spread if under about half of it lies in a sphere of 15 atoms' volume. So small a cell can't hold a shallow, hydrogen-like state. A state with no unpaired electron is spin-restricted. Each method has its own state of each charge, which is the lowest that it found, except that one with a spread carrier has to be 0.7 eV lower to count, and one with a carrier trapped elsewhere 0.5 eV. Charges that weren't tried can be lower, as the film itself can trap further carriers. A bond is any contact within 0.45 Å of the covalent radii's sum that no third atom bridges at over 80°. Formation energies have the Fermi level at the method's own valence edge, and exchange atoms with F₂ molecules and N₂ molecules. They leave out what the glass itself gained, where undoing the defect shows a gain. An atom's spin or share is that in its Voronoi cell.", "charges_tried": ["+2", "+1", "0", "−1"], "site": "3 of 6", "place_angstrom": [2.11, 1.58, 4.83], "bonds_of_the_N_that_was_there_in_r2scan": "Si at 1.69, Si at 1.69, Si at 1.74 Å", "the_host_cells_atoms_by_number_of_bonds_in_r2scan": {"N": {"2": 2, "3": 58, "4": 4}, "Si": {"4": 46, "5": 2}}, "structure_before_relaxing_made_from_the_r2scan_host": {"lattice_angstrom": [[10.363, -0.041, -0.136], [-0.044, 10.863, -0.003], [-0.137, -0.004, 10.615]], "positions_angstrom": {"N1": [3.04, 2.51, 8.43], "N2": [-0.09, 9.05, 1.24], "N3": [1.96, 9.87, 6.26], "N4": [-0.07, 11.38, 4.75], "N5": [0.28, 3.41, 8.57], "N6": [6.81, 1.57, 6.49], "N7": [0.49, 6.35, 8.91], "N8": [5.92, 7.85, 3.99], "N9": [4.31, 0.57, 6.84], "N10": [3.05, 3.86, 4.14], "N11": [4.93, 1.54, 4.39], "N12": [10.06, 4.34, 0.41], "N13": [9.51, 6.53, 1.94], "N14": [7.26, 5.48, 0.38], "N15": [8.99, 7.84, 4.51], "N16": [4.69, 0.67, 9.92], "N17": [4.78, 9.0, 10.05], "N18": [0.64, 0.8, 7.42], "N19": [9.69, 5.72, 6.24], "N20": [2.15, 7.24, 5.91], "N21": [6.83, 2.34, 9.8], "N22": [4.6, 6.34, 0.4], "N23": [0.63, 3.12, 2.92], "N24": [9.13, 1.8, 0.97], "N25": [2.05, 4.66, 6.71], "N26": [8.69, 7.51, 9.84], "N27": [7.23, 5.23, 6.66], "N28": [8.1, 3.93, 2.38], "N29": [4.66, 8.51, 6.81], "N30": [4.69, 3.41, 6.43], "N31": [3.4, 6.92, 8.5], "N32": [0.88, 5.75, 4.14], "N33": [4.54, 5.79, 5.53], "N34": [4.69, 3.61, 0.44], "N35": [1.81, 2.39, 0.62], "N36": [10.05, 8.76, 7.19], "N37": [7.55, 8.2, 1.79], "N38": [2.55, 10.18, 0.77], "N39": [6.65, 3.65, 4.76], "N40": [8.69, -0.62, 2.88], "N41": [6.31, 1.79, 1.8], "N42": [3.6, 1.41, 2.37], "N43": [8.1, 1.71, 3.92], "N44": [7.56, 7.81, 6.54], "N45": [8.73, 0.95, 8.56], "N46": [0.87, 8.62, 3.64], "N47": [9.04, 2.95, 6.47], "N48": [3.75, 7.38, 2.89], "N49": [0.96, 0.48, 2.42], "N50": [7.62, 5.99, 4.08], "N51": [3.59, 9.48, 4.52], "N52": [2.67, 10.45, 8.66], "N53": [5.63, 10.14, 2.57], "N54": [8.56, 5.0, 8.76], "N55": [6.17, 7.05, 8.76], "N56": [2.23, 7.42, 0.35], "N57": [7.39, 10.55, 0.2], "N58": [5.56, 5.2, 2.7], "N59": [2.22, 4.71, 9.71], "N60": [8.18, 10.38, 5.86], "N61": [0.71, 9.08, 9.41], "N62": [2.53, 4.99, 1.76], "N63": [6.62, 9.94, 8.14], "Si64": [9.86, 1.98, 7.73], "Si65": [3.51, 10.14, 10.1], "Si66": [7.54, 6.21, 9.46], "Si67": [3.42, 2.16, 3.93], "Si68": [7.61, 0.29, 7.33], "Si69": [-0.07, 7.1, 3.56], "Si70": [3.61, 1.02, 8.36], "Si71": [1.25, 0.56, 5.87], "Si72": [4.93, 6.43, 3.76], "Si73": [6.28, 8.32, 7.52], "Si74": [5.98, 10.22, 9.72], "Si75": [1.0, 5.84, 5.91], "Si76": [5.22, 0.94, 2.8], "Si77": [3.81, 9.92, 6.21], "Si78": [7.52, 7.58, 3.44], "Si79": [2.05, 8.69, 4.9], "Si80": [8.7, 0.21, 4.36], "Si81": [7.75, 2.52, 5.39], "Si82": [1.98, 3.71, 8.28], "Si83": [2.07, 6.41, 9.5], "Si84": [8.74, 4.54, 7.14], "Si85": [10.15, 4.77, 9.37], "Si86": [2.92, 3.82, 0.46], "Si87": [9.01, 7.86, 0.9], "Si88": [2.27, 0.89, 1.43], "Si89": [0.0, 9.91, 2.71], "Si90": [6.99, 4.6, 3.44], "Si91": [5.61, 5.08, 0.93], "Si92": [0.8, 1.6, 3.7], "Si93": [5.21, 1.77, 6.05], "Si94": [1.71, 4.5, 3.22], "Si95": [7.26, 9.9, 1.81], "Si96": [1.07, 9.98, 7.97], "Si97": [3.63, 7.11, 6.8], "Si98": [0.2, 2.86, 1.2], "Si99": [5.88, 4.57, 6.0], "Si100": [3.42, 4.32, 5.73], "Si101": [7.94, 2.22, 2.23], "Si102": [5.66, 2.2, 0.15], "Si103": [3.22, 6.58, 1.46], "Si104": [8.75, 5.05, 1.27], "Si105": [8.83, 8.81, 6.04], "Si106": [4.71, 7.31, 9.63], "Si107": [1.38, 8.93, 0.37], "Si108": [10.0, 7.84, 8.69], "Si109": [8.15, 6.4, 5.68], "Si110": [8.03, 1.26, 10.16], "Si111": [4.7, 8.87, 3.36], "F112": [2.11, 1.58, 4.83]}}, "gap_in_hse06_ev": 4.19, "gap_in_r2scan_ev": 3.3, "levels": [{"charges": "+2/+1", "above_valence_edge_in_hse06_ev": 0.32, "below_conduction_edge_in_hse06_ev": 3.87, "above_valence_edge_in_r2scan_ev": -0.4, "notes_on_hse06": ["Here a carrier lies mainly on the film's atoms beyond the defect's first neighbours at charge +1, in a trap that the film has anyway or that the defect made."]}, {"charges": "+1/0", "above_valence_edge_in_hse06_ev": 0.65, "below_conduction_edge_in_hse06_ev": 3.53, "above_valence_edge_in_r2scan_ev": 0.09, "notes_on_hse06": ["Here a carrier lies mainly on the film's atoms beyond the defect's first neighbours at charge +1, in a trap that the film has anyway or that the defect made."]}, {"charges": "0/−1", "above_valence_edge_in_hse06_ev": 3.04, "below_conduction_edge_in_hse06_ev": 1.15, "above_valence_edge_in_r2scan_ev": 2.36, "notes_on_hse06": ["Here a carrier lies mainly on the film's atoms beyond the defect's first neighbours at charge −1, in a trap that the film has anyway or that the defect made."]}], "states_in_hse06": [{"charge": "+2", "unpaired_electrons": 0, "lowest_of_the_charges_tried_at_fermi_levels": "below 0.32 eV", "formation_energy_in_hse06_ev": -2.43, "formation_energy_in_r2scan_ev": -1.14, "correction_included_in_hse06_ev": 0.81, "bonds_of_the_added_F": "Si at 1.69, Si at 1.84 Å", "unpaired_electrons_tried_in_either_method": [0], "starts": {"HSE06": 1, "r²SCAN": 7}, "largest_force_ev_per_angstrom": 0.007, "relaxed_positions_of_atoms_that_moved_over_0.15_angstrom": {"N4": [0.0, 11.57, 4.81], "N6": [6.89, 1.52, 6.33], "N10": [2.87, 3.72, 4.23], "N23": [0.52, 3.21, 2.85], "N43": [8.48, 1.81, 3.77], "N49": [0.82, 0.54, 2.45], "Si92": [0.03, 1.72, 3.44], "Si101": [7.89, 2.29, 2.09], "F112": [2.37, 1.45, 5.13]}}, {"charge": "+1", "unpaired_electrons": 1, "carriers": "some trapped elsewhere in the film", "lowest_of_the_charges_tried_at_fermi_levels": "above 0.32 eV and below 0.65 eV", "formation_energy_in_hse06_ev": -2.11, "formation_energy_in_r2scan_ev": -1.54, "correction_included_in_hse06_ev": 0.24, "bonds_of_the_added_F": "Si at 1.60 Å", "shortest_new_or_shortened_unbridged_contacts_between_the_films_cations": ["Si67–Si92 at 2.27 Å"], "atoms_with_most_spin": [{"atom": "N21", "spin": 0.8, "from_the_added_atom_angstrom": 6.2, "bonds": "Si at 1.71, Si at 1.72 Å"}], "other_minima": [{"uncorrected_energy_over_this_in_hse06_ev": 0.65, "unpaired_electrons": 1}, {"uncorrected_energy_over_this_in_hse06_ev": 2.11, "unpaired_electrons": 1, "carriers": "on or beside the defect"}], "unpaired_electrons_tried_in_either_method": [1], "starts": {"HSE06": 3, "r²SCAN": 16}, "largest_force_ev_per_angstrom": 0.024, "relaxed_positions_of_atoms_that_moved_over_0.15_angstrom": {"N4": [0.15, 11.66, 4.75], "N11": [4.71, 1.51, 4.34], "N18": [0.48, 0.72, 7.57], "N21": [6.88, 2.42, 10.04], "N42": [3.71, 1.41, 2.12], "N45": [8.55, 1.04, 8.58], "N60": [8.36, 10.45, 5.86], "Si67": [3.24, 2.13, 3.69], "Si71": [1.2, 0.64, 6.08], "Si80": [8.9, 0.31, 4.37], "Si92": [1.03, 1.66, 3.54], "Si102": [5.56, 2.15, 0.27], "F112": [2.2, 1.88, 5.96]}}, {"charge": "0", "unpaired_electrons": 0, "carriers": "on or beside the defect", "lowest_of_the_charges_tried_at_fermi_levels": "above 0.65 eV and below 3.04 eV", "formation_energy_in_hse06_ev": -1.45, "formation_energy_in_r2scan_ev": -1.44, "bonds_of_the_added_F": "Si at 1.60 Å", "shortest_new_or_shortened_unbridged_contacts_between_the_films_cations": ["Si67–Si92 at 2.26 Å"], "unpaired_electrons_tried_in_either_method": [0, 2], "starts": {"HSE06": 1, "r²SCAN": 14}, "largest_force_ev_per_angstrom": 0.045, "relaxed_positions_of_atoms_that_moved_over_0.15_angstrom": {"N4": [0.15, 11.66, 4.76], "N11": [4.7, 1.51, 4.36], "N18": [0.52, 0.73, 7.56], "N42": [3.68, 1.39, 2.16], "N60": [8.37, 10.46, 5.86], "Si67": [3.23, 2.12, 3.71], "Si71": [1.21, 0.64, 6.07], "Si80": [8.89, 0.31, 4.37], "Si92": [1.02, 1.66, 3.54], "F112": [2.22, 1.88, 5.96]}}, {"charge": "−1", "unpaired_electrons": 1, "carriers": "some trapped elsewhere in the film", "lowest_of_the_charges_tried_at_fermi_levels": "above 3.04 eV", "formation_energy_in_hse06_ev": 1.59, "formation_energy_in_r2scan_ev": 0.92, "correction_included_in_hse06_ev": 0.21, "bonds_of_the_added_F": "Si at 1.60 Å", "shortest_new_or_shortened_unbridged_contacts_between_the_films_cations": ["Si67–Si92 at 2.26 Å"], "atoms_with_most_spin": [{"atom": "Si97", "spin": 0.55, "from_the_added_atom_angstrom": 5.5, "bonds": "N at 1.73, N at 1.78, N at 1.79 Å"}, {"atom": "N33", "spin": 0.12, "from_the_added_atom_angstrom": 4.5, "bonds": "Si at 1.72, Si at 1.75, Si at 1.79 Å"}], "other_minima": [{"uncorrected_energy_over_this_in_hse06_ev": 0.57, "unpaired_electrons": 1, "carriers": "on or beside the defect"}], "unpaired_electrons_tried_in_either_method": [1], "starts": {"HSE06": 3, "r²SCAN": 13}, "largest_force_ev_per_angstrom": 0.017, "relaxed_positions_of_atoms_that_moved_over_0.15_angstrom": {"N4": [0.15, 11.62, 4.76], "N10": [2.88, 3.74, 4.18], "N11": [4.7, 1.49, 4.36], "N18": [0.52, 0.72, 7.56], "N31": [3.24, 7.2, 8.72], "N33": [4.65, 5.59, 5.18], "N42": [3.68, 1.39, 2.16], "N56": [2.12, 7.35, 0.5], "N60": [8.36, 10.44, 5.86], "Si67": [3.21, 2.1, 3.73], "Si71": [1.21, 0.62, 6.08], "Si80": [8.9, 0.28, 4.37], "Si92": [1.01, 1.64, 3.54], "Si97": [3.53, 7.11, 7.02], "F112": [2.21, 1.86, 5.96]}}], "notes_on_the_results": {"warnings": ["In Si₃N₄, in both HSE06 and r²SCAN, a longer search lowered a few sites of defects in place of N by 2 eV or more, as the network rebonded about them, so these formation energies are the least settled."]}}